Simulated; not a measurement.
{"formula": "Ca4Ta2O9", "space_group": "P-3c1", "property": "elastic stiffness", "method": {"name": "r²SCAN, from the stresses under strains of about 1% with the atoms relaxed, at 0 K", "program": "dft", "known_error": "In our tests of r²SCAN on semiconductors and insulators without moments, the bulk modulus was typically 6% from the measured one (167 crystals), and the shear modulus 4%, mostly too high (57)."}, "notes": ["The constants are the independent ones, in Voigt's notation, with x along a and y in the plane of a and b.", "The first three moduli are a polycrystal's, as Hill's means of Reuss's and Voigt's bounds, and they give the sound speeds and the Debye temperature. The hydrostatic bulk modulus is a single crystal's, in the limit of zero pressure. The minimum conductivity is Cahill's estimate of what vibrations alone would carry in the same solid fully disordered, at high temperature, and isn't the crystal's.", "An elastically stable crystal can still have unstable vibrations.", "The values leave out spin–orbit coupling.", "The remaining notes are on the crystal's structure and ground state.", "In a wide-gap oxide of Ti, V, Nb, Ta, Mo or W, the gap in r²SCAN is typically 0 to 15% below the measured edge of absorption, by our tests."], "caution": "The crystal's structure or ground state is in some doubt; see the notes after the results.", "values": {"bulk_modulus_GPa": 128, "shear_modulus_GPa": 56.5, "young_modulus_GPa": 148, "poisson_ratio": 0.31, "elastically_stable": true, "elastic_constants_GPa": {"C11": 234, "C12": 116, "C13": 69.9, "C33": 192, "C44": 49.3, "C14": 10.4}, "density_g_per_cm3": 5.48, "hydrostatic_bulk_modulus_GPa": 126, "bulk_modulus_bounds_GPa": [126, 130], "shear_modulus_bounds_GPa": [54.8, 58.3], "universal_anisotropy_index": 0.35, "bulk_over_shear_modulus": 2.27, "young_moduli_along_x_y_z_GPa": [164, 164, 164], "linear_compressibilities_along_x_y_z_per_TPa": [2.13, 2.13, 3.66], "longitudinal_sound_speed_km_per_s": 6.1, "transverse_sound_speed_km_per_s": 3.21, "mean_sound_speed_km_per_s": 3.59, "debye_temperature_K": 450, "minimum_lattice_thermal_conductivity_W_per_m_K": 1.2}, "structure": {"cell": {"a": 5.624, "c": 14.736}, "sites": [["Ca", "4d", "1/3", "2/3", 0.0245], ["Ca", "4d", "1/3", "2/3", 0.3051], ["Ta", "4c", 0, 0, 0.1464], ["O", "6f", 0.2617, 0, 0.25], ["O", "12g", 0.0403, 0.3233, 0.911]], "relaxed_in": "r²SCAN", "starting_structure": "a calculated one from the Materials Project"}, "ground_state": {"method": "r²SCAN", "program": "dft", "energy_above_hull_meV_per_atom": 16, "magnetic_order": "none"}, "notes_on_the_results": {"notes": ["The remaining notes are on the crystal's structure and ground state.", "The crystal lies 16 meV per atom above another structure of this formula, one from the Materials Project in space group P2_1/c."]}, "run_times": {"this_property": ["r²SCAN relaxation in a fixed cell for the elastic constants, 5 runs (30 atoms, 50 k-points): from 11 s (2 steps) to 39 s (5 steps) on 16 vCPUs (AMD EPYC), summing to 1.8 min."]}}